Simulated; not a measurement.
{"formula": "BaScF5", "space_group": "Immm", "property": "spin–orbit splittings at the band edges", "method": {"name": "r²SCAN with spin–orbit coupling", "program": "dft", "known_error": "In our tests on 11 semiconductors with no atom heavier than tellurium, r²SCAN's split-off energies were typically 5% under the measured ones (in Carrier and Wei, arXiv:cond-mat/0403409), while its gaps are usually too narrow, and its spin splittings have had only one test against measurement (Sakano et al., arXiv:1205.3005)."}, "notes": ["The bands, and so the gap, were made self-consistent with spin–orbit coupling, with no atom moved.", "The crystal has an inversion, which with time reversal keeps every level twofold, so no band's spins are split.", "Coordinates of k are in the reciprocal axes of the conventional cell.", "The remaining notes are on the crystal's structure and ground state.", "The gap of a halide in r²SCAN is typically 25 to 35% too narrow, by our tests."], "caution": "The crystal's structure or ground state is in some doubt; see the notes after the results.", "structure": {"cell": {"a": 4.168, "b": 7.228, "c": 9.025}, "sites": [["Ba", "2a", 0, 0, 0], ["Sc", "2c", 0.5, 0.5, 0], ["F", "2d", 0.5, 0, 0.5], ["F", "4h", 0, 0.2807, 0.5], ["F", "4i", 0, 0, 0.2812]], "relaxed_in": "r²SCAN", "starting_structure": "a calculated one from the Alexandria database"}, "values": {"r²SCAN_gap_without_the_coupling_eV": 7.22, "r²SCAN_gap_with_the_coupling_eV": 7.21, "valence_top_at": "near k = (0.58, 0.08, 0)", "conduction_bottom_at": "zone-boundary point k = (0, 0, 1)", "valence_spin_splitting_meV": 0, "valence_spin_splitting_coefficient_α_eV_Å": 0, "conduction_spin_splitting_meV": 0, "conduction_spin_splitting_coefficient_α_eV_Å": 0}, "ground_state": {"method": "r²SCAN", "program": "dft", "energy_above_hull_meV_per_atom": 84, "magnetic_order": "none"}, "notes_on_the_results": {"notes": ["Without the coupling, neither edge is a threefold level that lies clear of the other bands, so no split-off energy is given.", "The remaining notes are on the crystal's structure and ground state.", "Another structure of this formula, one built by analogy with a form of BaYF₅, in space group C2/c, lies 52 meV per atom below the crystal."]}, "run_times": {"this_property": ["r²SCAN+SOC single point with band energies (7 atoms, 80 k-points, with a search for the band edges over many further k-points): 7 s on 16 vCPUs (AMD EPYC)."]}}